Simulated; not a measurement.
{"formula": "CePdIn", "space_group": "P-62m", "property": "a calculation that gave no result", "of": {"calculation": "a core-hole calculation", "settings": {"element": "Ce"}}, "method": {"name": "a core-hole calculation in r²SCAN, for the crystal as relaxed in r²SCAN", "program": "VASP 6.6.1"}, "notes": ["The remaining notes are on the crystal's structure and ground state.", "r²SCAN leaves the 4f electron of trivalent Ce at the Fermi level, which can make an insulator a metal. A partly filled 4f shell has several states in r²SCAN, and a calculation can end in one that is up to 0.1 eV per atom above the lowest.", "r²SCAN can give a metal moments that are too large, or that the real one lacks, and can choose the wrong order."], "caution": "The crystal's structure or ground state is in some doubt; see the notes after the results.", "structure": {"cell": {"a": 7.78, "c": 4.019}, "sites": [["Ce", "3f", 0.414, 0, 0], ["Pd", "1a", 0, 0, 0], ["Pd", "2d", "1/3", "2/3", 0.5], ["In", "3g", 0.7498, 0, 0.5]], "relaxed_in": "r²SCAN", "starting_structure": "a measured one from the Crystallography Open Database"}, "ground_state": {"method": "r²SCAN", "program": "our DFT code", "energy_above_hull_meV_per_atom": 0, "magnetic_order": "antiferromagnetic", "kind_of_order_is_decided_in_this_method": false}, "notes_on_the_results": {"notes": ["It was stopped before it finished.", "The remaining notes are on the crystal's structure and ground state.", "Learned potentials relaxed some other structures of this formula and put them higher, and DFT didn't calculate them, so one may still be lower.", "The magnetic order is undecided, since the lowest states are too close to rank with confidence."]}, "run_times": {"this_calculation": ["VASP, r²SCAN ground state with its core levels (18 atoms, 294 k-points, spin-polarised): 85 min on 16 vCPUs (Intel Xeon).", "VASP, r²SCAN ΔSCF core-level binding energy from a ground state and a core-hole run, unfinished (108 atoms, 18 k-points, spin-polarised): 16 h on 16 vCPUs (Intel Xeon).", "Together these used 279 vCPU-hours."]}}